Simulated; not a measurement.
{"formula": "La2PdAl2", "space_group": "C2/m", "property": "relaxed structure and formation energy", "method": {"name": "r²SCAN", "program": "dft", "known_error": "On alloys and other crystals with few anions or none in our tests, it missed measured formation enthalpies by 0.05 eV per atom and volumes by 1.5% on average. Its competing phases and elements may have used any of our builds. Put on one zero, their energies agreed within 0.13 meV per atom in nine of ten, but about one magnetic run in fifty ended in another state."}, "notes": ["DFT took every step of the relaxation. No distortion of lower symmetry was looked for, except any that an order of spins or orbitals brings, so the crystal may be unstable against one.", "The hull is built from a list of measured and predicted phases of these elements, in the same method. Most of those were relaxed by a learned potential and then loosely by DFT, which in a few left the potential's cell as it was.", "In our tests the cohesive energies of 22 transition metals missed by 0.4 eV per atom on average, and a compound carries its elements' errors in proportion.", "The states at the Fermi level are averaged over about 0.1 eV.", "A label such as La1 counts that element's sites, in the structure's order.", "The formation energy is relative to double hcp La, fcc Pd (ferromagnetic in r²SCAN, unlike the real metal; the moments lower that metal by about 10 meV per Pd atom) and fcc Al.", "Our list of phases has no other structure of this formula, so none was compared."], "caution": "Some of these results are doubtful; see the notes after them.", "structure": {"cell": {"a": 10.874, "b": 4.74, "c": 10.307, "beta": 114.27}, "sites": [["La", "4i", 0.0799, 0, 0.3799], ["La", "4i", 0.3314, 0, 0.8091], ["Pd", "4i", 0.3514, 0, 0.125], ["Al", "4i", 0.0995, 0, 0.9538], ["Al", "4i", 0.3821, 0, 0.3855]], "relaxed_in": "r²SCAN", "before_relaxation": {"source": "a calculated one from the Alexandria database", "space_group": "C2/m", "cell": {"a": 10.85, "b": 4.75, "c": 10.572, "beta": 115.8}, "sites": [["La", "4i", 0.0822, 0, 0.3885], ["La", "4i", 0.3292, 0, 0.8151], ["Pd", "4i", 0.3584, 0, 0.13], ["Al", "4i", 0.0966, 0, 0.9488], ["Al", "4i", 0.3798, 0, 0.3821]]}}, "values": {"formation_energy_eV_per_atom": -0.621, "energy_above_hull_meV_per_atom": 68, "cohesive_energy_eV_per_atom": 4.45, "band_gap_eV": 0.0, "states_at_fermi_level_per_eV_per_atom": 0.73, "unenhanced_sommerfeld_coefficient_mJ_per_K2_per_mol_of_atoms": 1.73, "density_g_per_cm3": 6.01, "volume_Å3_per_atom": 24.21, "magnetic_order": "none", "dimensions_of_bonding": 3, "is_polar": false, "nearest_neighbours_Å": {"Pd–Al": 2.57, "La–Pd": 3.17, "La–Al": 3.18}, "neighbours": {"La1": "6 Al at 3.18 to 3.29 Å and 3 La (2 at 3.45 and 1 at 3.56 Å)", "La2": "4 Pd (1 at 3.17, 1 at 3.23 and 2 at 3.34 Å), 7 Al at 3.26 to 3.57 Å and 2 La at 3.45 Å", "Pd": "4 Al (1 at 2.57, 1 at 2.58 and 2 at 2.63 Å) and 4 La (1 at 3.17, 1 at 3.23 and 2 at 3.34 Å)", "Al1": "3 Pd (1 at 2.58 and 2 at 2.63 Å), 1 Al at 2.70 Å and 6 La at 3.18 to 3.57 Å", "Al2": "1 Pd at 2.57 Å, 1 Al at 2.68 Å (Pd–Al–Al 126°) and 7 La at 3.22 to 3.35 Å"}, "shortest_distances_of_other_pairs_Å": {"Pd–Pd": 3.53}, "lowest_mixture_of_other_formulas": [{"formula": "LaPdAl", "space_group": "Pnma", "share_of_atoms": 0.6, "formation_energy_eV_per_atom": -0.838, "structure_is_by_analogy": true}, {"formula": "LaAl", "space_group": "Cmcm", "share_of_atoms": 0.4, "formation_energy_eV_per_atom": -0.466, "structure_is_from": "the Materials Project"}], "energy_above_that_mixture_meV_per_atom": 68}, "notes_on_the_results": {"notes": ["Started from a learned potential's guess instead, DFT relaxes the crystal into another form, which isn't clearly lower.", "No lower state came from starting with parallel or opposed spins."]}, "run_times": {"relaxation_and_ground_state": ["The learned potential PET-MAD, first guess at the structure, which DFT may not use (10 atoms): 17 s on 4 vCPUs (AMD EPYC).", "r²SCAN single point, 7 runs (10 atoms): from 13 s (128 k-points, light settings) to 37 s (40 k-points, spin-polarised) on 4 vCPUs (AMD EPYC), summing to 2.2 min.", "r²SCAN single point, 18 runs: from 8 s (10 atoms, 128 k-points, spin-polarised, light settings) to 2.2 min (20 atoms, 96 k-points, spin-polarised, light settings) on 16 vCPUs (AMD EPYC), summing to 7.2 min.", "r²SCAN relaxation, 3 runs (10 atoms): from 8 s (64 k-points, 4 steps) to 20 s (180 k-points, 8 steps) on 16 vCPUs (AMD EPYC), summing to 46 s.", "r²SCAN single point with band energies (10 atoms, 200 k-points, bands at 278 k-points): 16 s on 16 vCPUs (AMD EPYC).", "Together these used 2.4 vCPU-hours."]}}